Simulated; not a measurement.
{"material": "Pbcn Mo₂C(010) on P6/mmm TaB₂(0001)", "family": "joints between two conductors", "design": {"substrate": "TaB2", "film": "Mo2C", "fit": 1}, "method": "One abrupt interface between two stoichiometric slabs in vacuum, at 0 K, with the film strained to the substrate. Indices are on the axes of each space group's standard setting. Each crystal was relaxed beforehand in r²SCAN+rVV10 in VASP. The learned potential PET-MAD ranked its faces and endings, and with D3 chose the arrangement, and but for magnetic metals and some other magnets set the film's thinning and inner displacements and each slab's far face, which DFT holds as they are. r²SCAN+rVV10 in our DFT code (PAW, 480 eV, dipole correction) relaxed up to 6 Å on each side of the interface, and the same atoms of each slab alone, for up to three pairs of endings. The values are those of the pair with the highest work of separation less the cost of its two cuts, which is the potential's less what the bare slabs gain in DFT.", "check_against_measurements": {"summary": "The works were compared with published values for 30 pairs. The 6 pairs of solid elements, whose values rest on estimated surface energies, were 0.27 J/m² off (root mean square), but the 24 of a metal on a carbide, nitride or boride, mostly measured as liquid drops and then raised by 28% (the median by which the solid metals' calculated surface energies exceed their liquids' measured surface tensions), were 1.3 J/m² too high on average, and their differences hardly beat predicting none (1.15 against 1.26 J/m²). The work functions of 41 faces, nearly all of elements, were 0.31 eV off, and 0.11 eV too low on average. Works between other compounds, and the distance, are unchecked. About a fifth of the library was added after this comparison: most of its magnets, ordered alloys and semimetals, every crystal of over 24 atoms, and those with Pr, Nd or a noble gas.", "properties": {"work of separation": {"bar": "missed, with an error in a change of 1.18 J/m², against a bar of 0.45 and 1.44 for predicting no change", "least_change_taken_as_resolved": "1.45 J/m²"}, "contact potential": {"bar": "missed, with an error in a change of 0.41 eV, against a bar of 0.30 and 0.82 for predicting no change", "least_change_taken_as_resolved": "0.45 eV"}}}, "warnings": ["Nothing tests how far the two crystals would react in time, or whether this interface could be grown. Other faces, endings or oxygen contents can give very different values."], "substrate": {"formula": "TaB2", "space_group": "P6/mmm", "lattice_lengths_A": [3.082, 3.082, 3.31], "face": "(0001)", "cells_in_the_ending": 1, "outer_planes_before_relaxing": "Ta, B₂ at 1.7 Å", "on_the_relaxed_bare_face": "each element's outermost atom lies at a depth of 0.0 Å for Ta and 1.5 Å for B", "bare_work_function_eV": 4.91}, "film": {"formula": "Mo2C", "space_group": "Pbcn", "lattice_lengths_A": [4.721, 6.046, 5.207], "face": "(010)", "cells_in_the_ending": 1, "outer_planes_before_relaxing": "Mo₂C, Mo₂C at 1.5 Å", "on_the_relaxed_bare_face": "each element's outermost atom lies at a depth of 0.0 Å for C and 0.2 Å for Mo", "note": "The lattice lengths are the unstrained crystal's, and the bare levels the strained film's.", "bare_work_function_eV": 4.47}, "fit": "2 cells of Mo₂C(010) on 6 of TaB₂(0001), with [001] along [1-100], in 49.4 Å² and 120 atoms; the film is strained by +2.5% and −2.1% in the plane and +0.1% along its normal", "values": {"work_of_separation_J_per_m2": 5.34, "shortest_distance_across_A": 2.13, "contact_potential_eV": -0.44}, "standard_errors": {"work_of_separation_J_per_m2": 0.08, "contact_potential_eV": 0.13, "shortest_distance_across_A": 0.01}, "definitions": {"work_of_separation_J_per_m2": "The energy to part the interface into two relaxed slabs, with the film still strained.", "shortest_distance_across_A": "The shortest distance between an atom of the substrate and one of the film.", "contact_potential_eV": "The film's work function less the substrate's, on the bare faces that join.", "standard_errors": "Rough allowances for tied endings, a field in a slab, charge in r²SCAN's bands or a semimetal's gap on the k-mesh. They aren't statistical, and leave out the method's own error."}, "search": ["the learned potential PET-MAD, with D3's dispersion, relaxed 32 placings of 4 pairs of endings, and has a work of separation of 5.23 J/m² for this one", "TaB₂ ends, before relaxing and in one cell of its face, in Ta, B₂ at 1.7 Å", "Mo₂C ends, before relaxing and in one cell of its face, in Mo₂C, Mo₂C at 1.5 Å"], "other_endings": ["in the same DFT with Mo₂C ending in another arrangement of the same planes, which ranks 0.12 J/m² behind: contact potential −0.70 eV and work of separation 5.19 J/m², with a bare work function of 4.21 eV for Mo₂C and C–Ta nearest across (its joined cell's furthest atom, of C, moved 0.32 Å)", "in the same DFT with TaB₂ ending in B₂, Ta at 1.7 Å, which ranks 1.33 J/m² behind: contact potential −1.85 eV and work of separation 4.11 J/m², with a bare work function of 6.32 eV for TaB₂ and C–B nearest across (its joined cell's furthest atom, of Mo, moved 0.50 Å)", "another pair of endings ties with the first, in this ranking or in the potential's alone, so its values could have come first"], "bonding": "shortest distance across 2.13 Å (C–Ta, the film's atom first); contacts within 1.17 times their covalent radii and 0.7 Å of both atoms' shortest: C–Ta 6.1 per nm² at 2.13–2.51 Å, Mo–Ta 12.2 per nm² at 2.55–2.88 Å", "structure": {"cell_A": [[0.0, 5.338, 0.0], [-9.246, 0.0, 0.0], [0.0, 0.0, 38.4]], "symbols": "B B Ta B B Ta B B Ta B B Ta B B Ta B B Ta B B Ta B B Ta B B Ta B B Ta B B Ta B B Ta B B Ta B B Ta B B Ta B B Ta B B Ta B B Ta B B Ta B B Ta B B Ta B B Ta B B Ta B B Ta Mo Mo C C Mo Mo Mo Mo C C Mo Mo Mo Mo C C Mo Mo Mo Mo C C Mo Mo Mo Mo C C Mo Mo Mo Mo C C Mo Mo Mo Mo C C Mo Mo Mo Mo C C Mo Mo", "substrate_atoms": 72, "positions_from_the_learned_potential_A": [[-6.16, 1.78, 7.11], [-4.62, 0.89, 7.11], [-6.16, 5.34, 8.74], [-6.16, 1.78, 10.37], [-4.62, 0.89, 10.37], [-6.16, 0.0, 12.02], [-6.16, 1.78, 13.67], [-4.62, 0.89, 13.67], [-6.16, 0.01, 15.31], [-6.16, 1.78, 16.96], [-4.62, 0.87, 16.99], [-6.19, 0.04, 18.61], [-7.7, 4.45, 7.11], [-6.16, 3.56, 7.11], [-7.7, 2.67, 8.74], [-7.71, 4.45, 10.37], [-6.16, 3.56, 10.37], [-7.7, 2.67, 12.02], [-7.7, 4.45, 13.67], [-6.16, 3.56, 13.67], [-7.7, 2.68, 15.32], [-7.7, 4.49, 16.95], [-6.15, 3.58, 16.96], [-7.73, 2.73, 18.46], [-3.08, 1.78, 7.11], [-1.54, 0.89, 7.11], [-3.08, 5.34, 8.74], [-3.08, 1.78, 10.37], [-1.54, 0.89, 10.37], [-3.08, 0.0, 12.02], [-3.08, 1.78, 13.67], [-1.54, 0.89, 13.67], [-3.09, 5.33, 15.32], [-3.09, 1.74, 16.97], [-1.55, 0.87, 16.96], [-3.04, 5.3, 18.68], [-4.62, 4.45, 7.11], [-3.08, 3.56, 7.11], [-4.62, 2.67, 8.74], [-4.62, 4.45, 10.37], [-3.08, 3.56, 10.37], [-4.62, 2.67, 12.02], [-4.62, 4.45, 13.67], [-3.08, 3.56, 13.67], [-4.62, 2.66, 15.33], [-4.62, 4.44, 16.99], [-3.08, 3.55, 16.98], [-4.61, 2.63, 18.54], [-9.24, 1.78, 7.11], [-7.7, 0.89, 7.11], [-9.25, 5.34, 8.74], [-0.0, 1.78, 10.37], [-7.71, 0.89, 10.37], [0.0, 0.0, 12.02], [0.0, 1.78, 13.67], [-7.7, 0.89, 13.67], [-0.0, 0.0, 15.31], [-9.24, 1.77, 16.92], [-7.7, 0.91, 16.95], [-0.02, 0.02, 18.57], [-1.54, 4.45, 7.11], [-9.24, 3.56, 7.11], [-1.54, 2.67, 8.74], [-1.54, 4.45, 10.37], [-0.0, 3.56, 10.37], [-1.54, 2.67, 12.02], [-1.54, 4.45, 13.67], [0.0, 3.56, 13.67], [-1.55, 2.66, 15.32], [-1.55, 4.45, 16.97], [-0.01, 3.58, 16.93], [-1.51, 2.63, 18.45], [-0.78, 1.14, 31.06], [-2.68, 4.64, 31.06], [-1.73, 2.89, 31.29], [-8.66, 0.22, 29.75], [-0.59, 3.82, 29.69], [-2.86, 1.97, 29.69], [-2.87, 4.64, 28.23], [-0.59, 1.15, 28.23], [-8.66, 2.89, 28.2], [-1.73, 0.23, 26.7], [-2.9, 1.98, 26.69], [-0.55, 3.82, 26.69], [-0.55, 1.14, 25.2], [-2.89, 4.65, 25.21], [-1.72, 2.9, 25.21], [-8.71, 0.24, 23.68], [-0.6, 3.81, 23.67], [-2.84, 1.96, 23.68], [-2.89, 4.7, 22.11], [-0.58, 1.12, 22.11], [-8.68, 2.89, 22.15], [-1.66, 0.36, 20.4], [-2.84, 2.08, 20.77], [-0.68, 3.85, 20.75], [-5.4, 1.14, 31.06], [-7.31, 4.64, 31.06], [-6.35, 2.89, 31.29], [-4.04, 0.22, 29.75], [-5.22, 3.82, 29.69], [-7.48, 1.97, 29.69], [-7.49, 4.64, 28.23], [-5.22, 1.15, 28.23], [-4.04, 2.89, 28.2], [-6.35, 0.23, 26.7], [-7.53, 1.98, 26.69], [-5.17, 3.82, 26.69], [-5.18, 1.14, 25.2], [-7.53, 4.65, 25.2], [-6.35, 2.89, 25.22], [-3.99, 0.21, 23.7], [-5.19, 3.81, 23.71], [-7.51, 1.99, 23.7], [-7.49, 4.62, 22.29], [-5.18, 1.11, 22.26], [-4.03, 2.9, 22.24], [-6.35, 0.16, 20.73], [-7.35, 1.91, 20.85], [-5.32, 3.74, 20.85]], "relaxed_positions_A": [[-6.16, 1.78, 7.11], [-4.62, 0.89, 7.11], [-6.16, 5.34, 8.74], [-6.16, 1.78, 10.37], [-4.62, 0.89, 10.37], [-6.16, 0.0, 12.02], [-6.16, 1.78, 13.67], [-4.62, 0.89, 13.67], [-6.16, 0.0, 15.29], [-6.15, 1.79, 16.98], [-4.61, 0.86, 17.03], [-6.18, 0.04, 18.62], [-7.7, 4.45, 7.11], [-6.16, 3.56, 7.11], [-7.7, 2.67, 8.74], [-7.71, 4.45, 10.37], [-6.16, 3.56, 10.37], [-7.7, 2.67, 12.02], [-7.7, 4.45, 13.67], [-6.16, 3.56, 13.67], [-7.7, 2.68, 15.31], [-7.69, 4.49, 16.98], [-6.15, 3.58, 16.99], [-7.73, 2.72, 18.49], [-3.08, 1.78, 7.11], [-1.54, 0.89, 7.11], [-3.08, 5.34, 8.74], [-3.08, 1.78, 10.37], [-1.54, 0.89, 10.37], [-3.08, 0.0, 12.02], [-3.08, 1.78, 13.67], [-1.54, 0.89, 13.67], [-3.09, 5.33, 15.32], [-3.09, 1.74, 17.0], [-1.56, 0.87, 16.98], [-3.03, 5.29, 18.77], [-4.62, 4.45, 7.11], [-3.08, 3.56, 7.11], [-4.62, 2.67, 8.74], [-4.62, 4.45, 10.37], [-3.08, 3.56, 10.37], [-4.62, 2.67, 12.02], [-4.62, 4.45, 13.67], [-3.08, 3.56, 13.67], [-4.61, 2.66, 15.32], [-4.62, 4.44, 17.01], [-3.09, 3.55, 17.0], [-4.59, 2.64, 18.57], [-9.24, 1.78, 7.11], [-7.7, 0.89, 7.11], [-9.25, 5.34, 8.74], [-0.0, 1.78, 10.37], [-7.71, 0.89, 10.37], [0.0, 0.0, 12.02], [0.0, 1.78, 13.67], [-7.7, 0.89, 13.67], [0.01, 0.01, 15.32], [-9.24, 1.78, 16.95], [-7.69, 0.92, 16.97], [-0.03, 0.02, 18.57], [-1.54, 4.45, 7.11], [-9.24, 3.56, 7.11], [-1.54, 2.67, 8.74], [-1.54, 4.45, 10.37], [-0.0, 3.56, 10.37], [-1.54, 2.67, 12.02], [-1.54, 4.45, 13.67], [0.0, 3.56, 13.67], [-1.54, 2.67, 15.31], [-1.55, 4.45, 16.99], [-0.0, 3.59, 16.95], [-1.51, 2.65, 18.47], [-0.79, 1.13, 31.13], [-2.7, 4.62, 31.13], [-1.74, 2.87, 31.36], [-8.68, 0.2, 29.82], [-0.61, 3.8, 29.77], [-2.87, 1.95, 29.76], [-2.88, 4.62, 28.3], [-0.61, 1.13, 28.3], [-8.68, 2.87, 28.27], [-1.74, 0.21, 26.77], [-2.92, 1.96, 26.76], [-0.56, 3.8, 26.76], [-0.57, 1.13, 25.27], [-2.9, 4.63, 25.27], [-1.74, 2.88, 25.28], [-8.71, 0.21, 23.74], [-0.61, 3.79, 23.73], [-2.85, 1.95, 23.73], [-2.92, 4.7, 22.16], [-0.64, 1.13, 22.24], [-8.69, 2.87, 22.2], [-1.65, 0.34, 20.46], [-2.84, 2.08, 20.78], [-0.65, 3.86, 20.74], [-5.42, 1.13, 31.13], [-7.32, 4.62, 31.13], [-6.37, 2.87, 31.36], [-4.05, 0.2, 29.82], [-5.23, 3.8, 29.77], [-7.49, 1.95, 29.76], [-7.5, 4.62, 28.3], [-5.23, 1.13, 28.3], [-4.05, 2.87, 28.27], [-6.36, 0.21, 26.77], [-7.54, 1.96, 26.76], [-5.19, 3.8, 26.76], [-5.2, 1.11, 25.26], [-7.55, 4.63, 25.27], [-6.37, 2.88, 25.28], [-4.01, 0.2, 23.76], [-5.21, 3.81, 23.77], [-7.52, 1.95, 23.76], [-7.49, 4.6, 22.34], [-5.2, 1.09, 22.29], [-4.05, 2.88, 22.28], [-6.36, 0.14, 20.74], [-7.38, 1.88, 20.87], [-5.34, 3.72, 20.87]], "largest_force_eV_per_A": 0.044}, "run_times": ["structure search with the learned potential PET-MAD and D3 (120 atoms): 168 s on 16 vCPUs (AMD EPYC).", "r²SCAN+rVV10 relaxation of a slab in our DFT code, 7 runs (48 to 120 atoms): 65 to 403 s each on 16 vCPUs (Intel Xeon).", "r²SCAN+rVV10 single point of a slab in our DFT code, 7 runs (48 to 120 atoms): 28 to 285 s each on 16 vCPUs (AMD EPYC, Intel Xeon)."]}